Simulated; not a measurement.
{"material": "amorphous As₄₂Te₃₉Se₁₉", "family": "infrared chalcogenide glasses", "design": {"base": "As", "second": "Se", "second_percent": 19, "third": "Te", "third_percent": 39, "fourth": null, "fourth_percent": 0}, "nominal_atomic_percent": {"As": 42.0, "Se": 19.0, "Te": 39.0}, "method": "One cell of this glass, which learned potentials quenched from the melt and DFT then relaxed. One cell's values scatter about the glass's. The melts were cooled under a load, which was chosen to bring six trial glasses near their measured densities. So fast a quench leaves more disorder than a real glass has, and the composition may really crystallise or unmix. VASP then calculated the cells in r²SCAN+rVV10 at one k-point, without spin. A cell counts as relaxed if no force is over 0.15 eV/Å. A learned potential proposes how the ions follow a strain or a field, and directions in which it slides are pinned. That can leave one cell's modulus a fifth too high. The moduli are Voigt's averages, an upper bound. Neighbours are counted within 0.4 Å of the sum of their covalent radii but not across four-membered rings, and their means are over the atoms. The mean bond length averages each kind of bond's median. The formation energy is from the elements' crystals and molecules, whose runs had their own cutoff and k-meshes, with no correction. The electrons' responses are plain r²SCAN's. The spectrum is of independent electrons on a finer mesh, with the empty bands raised by HSE06's shift. Tauc's line is fitted where α is 100,000 to 400,000 per cm. The index is at 1550 nm, from that spectrum alone. The index leaves out the defects' absorption, below the Tauc gap or under 0.25 eV in r²SCAN. A nearly gapless cell's index can be a fifth from the others'.", "check_against_measurements": {"summary": "Against measurements on chalcogenide films and glasses, this method's mean error, and its root-mean-square error in a change, were: density 3% low and 4% (32 cases, and 1 with no value); Young's modulus 14% low and 20% (32 cases); index 7% high and 11% (18 cases); dielectric constant κ 4% high and 24% (8 cases, and 2 with no value); Tauc gap 22% low and 29% (27 cases). Over amorphous materials of all sorts, they were 1% high and 2% for 50 bond lengths, and 1% high and 13% for 53 coordination numbers. Between like materials the Tauc gap did no better than predicting no change. There were too few cases to judge dielectric constant κ. No formation energy or thermal conductivity was compared.", "properties": {"density": {"bar": "met", "least_change_taken_as_resolved": "10%"}, "Young's modulus": {"bar": "missed, with an error in a change of 20%, against a bar of 13% and 44% for predicting no change", "least_change_taken_as_resolved": "22%"}, "refractive index": {"bar": "missed, with an error in a change of 11%, against a bar of 3.5% and 22% for predicting no change", "least_change_taken_as_resolved": "13%"}, "mean bond length": {"bar": "missed, with an error in a change of 2.7% among films, against a bar of 2% and 22% for predicting no change", "least_change_taken_as_resolved": "4%"}, "mean coordination number": {"bar": "missed, with an error in a change of 13% (15% among films), against a bar of 10% and 69% for predicting no change", "least_change_taken_as_resolved": "17%"}}, "failed": {"Tauc gap, between like materials": "an error in a change of 29%, against a bar of 9% and 24% for predicting no change"}}, "atoms_in_the_cell": {"As": 42, "Se": 19, "Te": 39}, "density_g_per_cm3": 5.115, "youngs_modulus_gpa": 18.409, "mean_coordination": 2.46, "mean_bond_length_angstrom": 2.58, "formation_energy_ev_per_atom": 0.067, "static_dielectric_constant": 21.029, "refractive_index": 4.02, "tauc_gap_ev": 0.788, "bulk_modulus_gpa": 14.558, "shear_modulus_gpa": 7.14, "electronic_dielectric_constant": 14.394, "hse06_gap_between_levels_at_gamma_ev": 0.702, "failures": [], "structure_from_the_learned_potential": {"cubic_cell_side_angstrom": 14.504, "positions_angstrom": {"As": [[5.478, 13.747, 2.295], [6.846, 6.352, 5.751], [5.212, 5.438, 7.434], [2.091, 9.225, 0.636], [9.916, 13.139, 9.606], [6.667, 0.405, 0.449], [8.714, 8.141, 12.471], [4.4, 1.149, 12.355], [5.294, 7.887, 10.088], [5.886, 1.034, 4.013], [8.238, 9.835, 10.681], [11.531, 10.14, 2.178], [9.626, 0.605, 3.129], [5.331, 6.696, 3.807], [12.231, 1.787, 13.464], [10.779, 6.816, 4.942], [1.128, 12.542, 2.299], [1.533, 1.42, 6.677], [1.698, 1.706, 10.182], [0.605, 12.478, 6.168], [1.078, 12.332, 13.267], [9.638, 4.274, 13.004], [3.077, 6.897, 4.812], [7.604, 9.251, 2.145], [13.328, 6.057, 13.022], [0.277, 10.938, 0.6], [0.498, 3.286, 5.401], [3.189, 12.733, 0.044], [10.71, 4.235, 10.758], [5.93, 13.264, 9.434], [7.365, 12.336, 3.094], [11.135, 8.136, 0.778], [4.222, 0.017, 8.057], [4.593, 11.293, 8.896], [5.326, 2.407, 9.795], [13.101, 2.832, 8.612], [5.597, 9.136, 3.681], [12.142, 6.931, 8.33], [2.05, 14.161, 5.023], [10.528, 8.821, 7.814], [5.053, 2.236, 14.461], [1.76, 10.621, 11.648]], "Se": [[9.152, 12.799, 11.911], [1.849, 8.515, 12.864], [3.216, 3.573, 9.856], [9.81, 1.898, 13.446], [0.108, 4.346, 7.492], [14.275, 3.062, 10.742], [12.236, 10.146, 6.813], [13.256, 8.214, 14.131], [7.57, 8.006, 9.253], [11.576, 4.999, 14.317], [2.034, 1.153, 12.529], [9.259, 13.145, 1.823], [10.563, 9.935, 9.972], [4.105, 10.54, 0.314], [3.297, 4.895, 6.105], [9.826, 9.698, 13.938], [2.807, 11.141, 3.341], [4.29, 13.595, 5.804], [4.985, 10.117, 10.975]], "Te": [[13.532, 12.518, 4.01], [2.435, 12.814, 9.159], [1.972, 7.134, 9.405], [1.85, 5.794, 2.684], [8.532, 4.502, 9.272], [9.588, 5.214, 3.264], [6.305, 7.89, 13.515], [6.499, 4.272, 11.261], [12.769, 0.094, 11.528], [4.164, 5.952, 1.077], [11.23, 6.809, 10.798], [7.917, 3.938, 5.23], [8.407, 13.957, 5.192], [9.554, 9.547, 3.885], [2.876, 5.121, 13.196], [0.322, 9.104, 8.417], [12.536, 2.715, 4.624], [2.871, 1.635, 1.289], [12.618, 0.083, 0.953], [3.834, 2.687, 3.652], [7.764, 6.702, 1.215], [10.986, 12.38, 6.408], [7.612, 2.2, 2.232], [5.863, 2.715, 7.163], [10.778, 5.026, 7.09], [0.524, 4.363, 14.35], [9.065, 1.139, 9.475], [13.01, 6.464, 3.554], [11.576, 12.402, 12.74], [5.018, 13.122, 12.697], [13.853, 10.544, 10.608], [7.943, 12.183, 8.125], [6.476, 9.502, 6.117], [1.938, 10.309, 5.62], [13.991, 2.043, 2.338], [10.172, 1.201, 6.981], [13.881, 0.429, 7.779], [13.552, 9.229, 3.568], [4.114, 8.231, 7.69]]}}, "structure_relaxed_by_dft": {"cubic_cell_side_angstrom": 14.619, "positions_angstrom": {"As": [[5.352, 13.999, 2.359], [6.975, 6.373, 5.939], [5.291, 5.363, 7.508], [2.058, 9.232, 0.669], [9.943, 13.134, 9.631], [6.617, 0.454, 0.515], [8.951, 8.172, 12.538], [4.417, 1.05, 12.402], [5.366, 7.878, 10.034], [5.833, 1.203, 4.041], [8.328, 9.857, 10.804], [11.656, 10.144, 2.228], [9.58, 0.48, 3.217], [5.607, 6.598, 3.875], [12.197, 1.868, 13.405], [10.98, 6.867, 5.051], [1.198, 12.543, 2.396], [1.551, 1.444, 6.731], [1.821, 1.944, 10.16], [0.648, 12.577, 6.283], [1.053, 12.46, 13.589], [9.739, 4.467, 13.026], [3.295, 6.858, 4.813], [7.65, 9.324, 2.104], [13.345, 5.813, 13.381], [0.236, 10.946, 0.715], [0.463, 3.267, 5.391], [3.206, 12.773, 0.172], [10.953, 4.521, 10.817], [5.842, 13.262, 9.601], [7.242, 12.431, 3.007], [11.256, 8.122, 0.834], [4.176, 0.03, 8.23], [4.559, 11.305, 8.906], [5.45, 2.385, 9.932], [13.221, 2.866, 8.698], [5.68, 9.073, 3.679], [12.307, 7.227, 8.211], [2.098, 14.251, 5.102], [10.617, 9.141, 7.797], [4.994, 2.26, 14.493], [1.754, 10.856, 11.88]], "Se": [[9.22, 12.873, 11.948], [1.837, 8.673, 12.967], [3.438, 3.749, 10.061], [9.779, 2.029, 13.138], [0.104, 4.332, 7.497], [14.458, 3.175, 10.783], [12.303, 10.651, 6.99], [13.395, 8.067, 14.334], [7.743, 7.988, 9.402], [11.526, 4.87, 0.028], [2.041, 1.141, 12.457], [9.172, 13.237, 1.764], [10.62, 10.126, 9.998], [4.075, 10.53, 0.395], [3.456, 4.806, 6.061], [9.991, 9.718, 14.089], [2.866, 11.144, 3.48], [4.314, 13.748, 5.935], [4.974, 10.074, 10.938]], "Te": [[13.718, 12.629, 4.059], [2.426, 12.914, 9.203], [1.963, 7.219, 9.328], [1.951, 5.836, 2.716], [8.732, 4.52, 9.383], [9.692, 5.328, 3.362], [6.495, 8.03, 13.529], [6.757, 4.121, 11.45], [12.839, 0.01, 11.658], [4.233, 6.017, 1.036], [11.706, 7.05, 10.755], [8.089, 4.0, 5.26], [8.126, 13.96, 5.144], [9.596, 9.585, 3.86], [2.859, 5.225, 13.315], [0.381, 9.327, 8.539], [12.622, 2.686, 4.681], [2.842, 1.583, 1.207], [12.459, 0.242, 0.882], [3.75, 2.763, 3.516], [7.757, 6.811, 1.089], [10.793, 12.681, 6.313], [7.658, 2.234, 2.256], [6.099, 2.723, 7.359], [10.892, 5.177, 7.18], [0.619, 4.285, 14.587], [9.311, 1.112, 9.519], [13.216, 6.496, 3.66], [11.607, 12.485, 12.87], [4.93, 13.133, 12.813], [13.998, 10.674, 10.79], [7.855, 12.262, 8.248], [6.544, 9.634, 6.091], [1.949, 10.382, 5.779], [13.899, 2.168, 2.245], [10.151, 1.068, 6.907], [14.024, 0.474, 7.865], [13.593, 9.269, 3.775], [4.204, 8.227, 7.663]]}}, "run_times": ["melt and quench on a learned NEP in LAMMPS, and an anneal on PET-MAD-S 1.6, 6 runs (100 atoms): 1,246 to 1,586 s each on 4 vCPUs (AMD EPYC).", "r²SCAN+rVV10 relaxation in VASP, 6 runs (100 atoms): 416 to 1,340 s each on 16 vCPUs (AMD EPYC).", "r²SCAN response to a field in VASP, 3 runs (100 atoms): 2,516 to 3,585 s each on 16 vCPUs (AMD EPYC).", "r²SCAN+rVV10 force constants in VASP, 3 runs (100 atoms): 506 to 786 s each on 16 vCPUs (AMD EPYC).", "r²SCAN+rVV10 elastic constants in VASP, with no result: 1,375 s on 16 vCPUs (AMD EPYC).", "HSE06 levels in VASP, 4 runs (100 atoms): 189 to 266 s each on 16 vCPUs (AMD EPYC, Intel Xeon).", "r²SCAN optical spectrum in VASP, 4 runs (100 atoms): 602 to 706 s each on 16 vCPUs (AMD EPYC).", "r²SCAN response to a field in VASP, with no result: 120 s on 16 vCPUs (AMD EPYC).", "r²SCAN+rVV10 elastic constants in VASP, 5 runs (100 atoms): 862 to 1,846 s each on 16 vCPUs (AMD EPYC)."]}